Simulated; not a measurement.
{"formula": "Ba3H5I", "space_group": "Cmcm", "property": "electric field gradients and quadrupole couplings", "method": {"name": "r²SCAN", "program": "dft", "known_error": "In our tests on 74 crystals, 83 quadrupole couplings of various elements lay typically 10% from the measured ones, and within 25% four times in five, though small ones can be far off."}, "notes": ["The gradients are for atoms at rest. Vzz is the tensor's principal value of largest size. A coupling is the size of eQVzz/h, for the isotope's tabulated quadrupole moment Q (Stone, IAEA, INDC(NDS)-0833, 2021). A site's number counts its element's sites in the structure's order.", "Spin–orbit coupling is left out, which can move the gradients at and beside I. In our tests it moved some heavy elements' by next to nothing, and Bi's in Bi₂Se₃ by over half.", "Our tests had no ²H.", "The remaining notes are on the crystal's structure and ground state.", "The gap in r²SCAN is typically 20 to 30% too narrow, by our tests."], "caution": "Some of these results are doubtful; see the notes after them.", "structure": {"cell": {"a": 4.371, "b": 14.121, "c": 12.807}, "sites": [["Ba", "4c", 0, 0.0897, 0.25], ["Ba", "8f", 0, 0.3762, 0.0351], ["H", "4a", 0, 0, 0], ["H", "8f", 0, 0.1911, 0.0648], ["H", "8f", 0, 0.4617, 0.6443], ["I", "4c", 0, 0.8138, 0.25]], "relaxed_in": "r²SCAN", "starting_structure": "a calculated one from the Alexandria database"}, "values": {"sites": {"Ba1": {"Vzz_1e21_V_per_m2": 13.5, "asymmetry": 0.04, "isotope": "137Ba", "quadrupole_coupling_size_MHz": 77.2, "highest_NQR_line_MHz": 38.6}, "Ba2": {"Vzz_1e21_V_per_m2": 3.38, "asymmetry": 0.75, "isotope": "137Ba", "quadrupole_coupling_size_MHz": 19.3, "highest_NQR_line_MHz": 10.5}, "H1": {"Vzz_1e21_V_per_m2": -0.143, "asymmetry": 0.57, "isotope": "2H", "quadrupole_coupling_size_MHz": 0.0099, "highest_NQR_line_MHz": 0.0088}, "H2": {"Vzz_1e21_V_per_m2": 0.046, "asymmetry": 0.91, "isotope": "2H", "quadrupole_coupling_size_MHz": 0.0032, "highest_NQR_line_MHz": 0.0031}, "H3": {"Vzz_1e21_V_per_m2": 0.064, "asymmetry": 0.58, "isotope": "2H", "quadrupole_coupling_size_MHz": 0.0044, "highest_NQR_line_MHz": 0.004}, "I": {"Vzz_1e21_V_per_m2": -4.91, "asymmetry": 0.78, "Vzz_axis": "along a", "isotope": "127I", "quadrupole_coupling_size_MHz": 81.7, "highest_NQR_line_MHz": 22.4}}}, "ground_state": {"method": "r²SCAN", "program": "dft", "energy_above_hull_meV_per_atom": 11, "magnetic_order": "none"}, "notes_on_the_results": {"notes": ["By Löwdin's projections, I's p orbital along the axis of Vzz holds 1.78 electrons, and the two across it 1.75 each on average. These counts move charge from anions to cations, so they compare only between sites with like neighbours, and to about 0.03 electron. In our tests an imbalance of under 0.2 electron followed the gradient poorly.", "Where the asymmetry is near 1, Vzz's sign and axis say little."]}, "run_times": {"this_property": ["r²SCAN single point with electric field gradients (18 atoms, 96 k-points): 17 s on 4 vCPUs (Intel Xeon).", "r²SCAN single point (18 atoms, 96 k-points): 15 s on 4 vCPUs (AMD EPYC).", "Together these used 2.1 vCPU-minutes."]}}